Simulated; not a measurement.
{"formula": "Ca3SnO", "space_group": "Pm-3m", "property": "barrier to an ion's migration", "of": {"ion": "Ca", "charge": 2, "mechanism": "interstitial", "path": "the easiest that leads in all three directions"}, "method": {"name": "r²SCAN in a supercell, on paths from nudged elastic bands in the learned potential PET-MAD", "program": "The DFT code, with UPET 0.3.1 and ASE 3.30 for the paths", "known_error": "For insulators' own interstitials we have compared only four barriers with measurements, and plain r²SCAN was 0.2 to 0.4 eV too low for F in three fluorites, and 0.06 for Ag in AgBr."}, "notes": ["The barrier is the least energy, above the lowest form of one isolated interstitial, at which the hops that were found join into one network in three directions. The energy to make the interstitial, its binding to other defects, and zero-point motion are left out.", "The potential's own values, the hops' lengths and the size corrections come from structures that the learned potential PET-MAD relaxed and DFT didn't. The potential was trained on r²SCAN, and has no notion of charge.", "Each energy has its own size correction, for the strain between the defect and its periodic copies, which the potential finds in a cell of 320 atoms.", "The limiting hop is that of DFT's path, and needn't be the one that sets the potential's own barrier.", "Fixed settings of the search for hops, unless a run says otherwise: BFGS relaxes the defect's forms to 0.015 eV/Å or for 150 steps, whichever comes first. A band starts with 5 to 9 images between its ends, and has springs of 1 eV/Å² and the improved tangent. FIRE moves it to 0.3 eV/Å or for 25 steps, and then, with its top image climbing and looser limits for the others, to 0.04 eV/Å or for 80 steps. A band that passes a resting place is split there. A top image that hasn't settled is then moved on its own, by BFGS. A hop is given up if its ends relax to other places, if over 0.12 eV/Å is left on its top image, or if an atom jumps over 2.2 Å between images. In a larger cell BFGS relaxes each form and saddle to 0.01 eV/Å or for 110 steps, with a saddle kept from moving along its band. Any band still running 120 minutes into the search is stopped, and so is any relaxation at 180 minutes.", "Fixed settings of DFT's correction of a hop: it takes up to 10 quasi-Newton steps, which start from the potential's force constants and move no atom over 0.2 Å. They end once the next is predicted to change the energy by under 0.02 eV, or 0.06 after the last that is allowed, and that change is added. A saddle whose first forces reach 0.15 eV/Å (rms) is also tested by a step off it.", "The values leave out spin–orbit coupling.", "The remaining notes are on the crystal's structure and ground state.", "With spin–orbit coupling a gap in r²SCAN is usually too narrow, so it needn't be nearer the real one than the gap without."], "caution": "Some of these results are doubtful; see the notes after them.", "values": {"barrier_in_all_three_directions_eV": 0.32, "hops_calculated_in_DFT": [{"between": "two like forms of the interstitial", "only_turns_in_place": true, "atoms_move_by_Å": [1.78, 1.77], "saddle_above_the_lowest_form_eV": 0.29}, {"between": "two like forms of the interstitial", "atoms_move_by_Å": [1.62, 1.26, 1.26], "saddle_above_the_lowest_form_eV": 0.32}], "neighbours_of_the_ion_that_moves_farthest": {"at_the_limiting_saddle": "1 O at 2.27 Å and 2 Sn at 2.83 Å", "nearest_other_atom_there": "Ca at 2.66 Å", "nearest_O_there_had_they_not_moved": "2.55 Å"}, "size_correction_in_the_barrier_eV": 0.0, "by_the_learned_potential_alone": {"barrier_in_all_three_directions_eV": 0.36, "energies_along_the_limiting_hop_without_size_correction_eV": [0.0, 0.11, 0.23, 0.27, 0.22, 0.1, 0.01], "limiting_hop_bows_by_Å": 0.1}}, "structure": {"cell": {"a": 4.817}, "sites": [["Ca", "3c", 0, 0.5, 0.5], ["Sn", "1a", 0, 0, 0], ["O", "1b", 0.5, 0.5, 0.5]], "relaxed_in": "r²SCAN", "starting_structure": "a measured one from the Crystallography Open Database"}, "ground_state": {"method": "r²SCAN", "program": "dft", "energy_above_hull_meV_per_atom": 0, "magnetic_order": "none"}, "notes_on_the_results": {"notes": ["The supercell has 80 atoms and repeats every 13.6 Å, with the crystal's lattice held. The interstitial is made by adding Ca²⁺, against a uniform background charge, so no polaron goes with it. The crystal's gap is too narrow to tell whether the interstitial keeps that charge, or passes some of it to the bands.", "As the potential relaxes it, without DFT, the interstitial is a pair of Ca atoms 2.52 Å apart, in place of one on a site of Ca.", "For the lowest interstitial and the other saddle, DFT's energy is that of a structure which the potential relaxed and DFT didn't, since DFT's forces on it were already small.", "On the potential's interstitial and saddle, r²SCAN found forces of 0.04 eV/Å (rms). Relaxing the saddle in r²SCAN moved atoms by up to 0.09 Å. That took 1 step for the saddle.", "The easiest path takes 0.32 eV, by a calculation that rests partly on structures which only the potential relaxed.", "In the supercell the potential has 0.27 eV for the saddle that limits its own easiest path, and on the same structures, with no atom moved, a second potential, PET-OMat, has 0.24 eV.", "The search follows a limited number of forms and hops, and can miss a lower path. Of 4 candidate hops, 3 were followed to a saddle, and 1 of those proved to be several hops in a row.", "The remaining notes are on the crystal's structure and ground state.", "In r²SCAN, a gap as narrow as this crystal's is often half the real one, or less."]}, "run_times": {"this_property": ["The learned potential PET-MAD, relaxations and nudged elastic bands for an interstitial's hops (81 atoms, at least 3 paths, minima and saddles relaxed again with 321 atoms): 3.0 min on 16 vCPUs (AMD EPYC).", "The learned potential PET-MAD, finite-difference Hessian to precondition DFT's steps, 3 runs (81 atoms): 73 to 95 s each on 4 vCPUs (AMD EPYC), summing to 4.3 min.", "r²SCAN single point, 4 runs (81 atoms, 4 k-points, charged cell): 21 to 89 s each on 16 vCPUs, summing to 3.8 min.", "Together these used 2.1 vCPU-hours."]}}